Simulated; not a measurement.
{"formula": "Dy2MgGe2", "space_group": "P4/mbm", "property": "surface energy and work function", "of": {"face": "(1 0 0)", "termination": "half a plane of Mg, with Ge at 0.89 Å beneath it as cut"}, "method": {"name": "r²SCAN on a slab", "program": "our DFT code", "known_error": "In our r²SCAN tests, work functions were 0.2 eV too low on average and up to 0.7 (37 faces of 16 crystals), and five elements' mean surface energies within 21% of measurement; compounds' are untested."}, "notes": ["The surface stress is rough: in our test on one face of a metal, it went from 0.8 to 1.9 N/m with the mesh and the thickness.", "The cut leaves half of one plane on each side, and a face that ends in a whole plane can have very different values.", "The slab is bare and stoichiometric. A learned potential (PET-OMat) chose its cut and starting positions, from which r²SCAN relaxed it. A reconstruction may have been missed, and no other thickness was tried.", "The remaining notes are on the crystal's structure and ground state.", "Dy is calculated as trivalent, with its 4f electrons held in the core, so their moment and levels are left out. Its PAW file is pslibrary's, regenerated with an added f projector that was set by agreement with VASP."], "structure": {"cell": {"a": 7.241, "c": 4.223}, "sites": [["Dy", "4g", 0.1779, 0.6779, 0], ["Mg", "2b", 0, 0, 0.5], ["Ge", "4h", 0.3774, 0.8774, 0.5]], "relaxed_in": "r²SCAN", "starting_structure": "a calculated one from the Materials Project", "slab": {"atoms": 40, "thickness_A": 14.5, "surface_cell": {"a": 4.22, "b": 14.48, "gamma": 90.0}}}, "values": {"surface_energy_J_per_m2": 1.3, "work_function_eV": 3.88, "tensile_surface_stress_averaged_over_directions_N_per_m": 0.7, "outer_atoms_move_out_from_slab_middle_A": {"Mg": -0.09}}, "ground_state": {"method": "r²SCAN", "program": "our DFT code", "energy_above_hull_meV_per_atom": 0, "magnetic_order_without_4f_moments": "none"}, "notes_on_the_results": {"notes": ["The cut breaks 13.1 Dy–Ge (3.06 Å), 13.1 Dy–Mg (3.40 Å), 6.5 Mg–Ge (2.87 Å), 3.3 Dy–Dy (3.64 Å) and 3.3 Ge–Ge (2.51 Å) bonds per nm², for the two new faces together.", "Another cut of this face gives 1.29 J/m², as the mean of its two sides."]}, "run_times": {"this_property": ["The learned potential PET-OMat, first guess at the structure, which DFT may not use (10 atoms): 9 s on 4 vCPUs (Intel Xeon).", "The learned potential PET-OMat, screening and relaxations of candidate slabs, 4 runs (at most 112 atoms): from 34 s (1 face) to 2.7 min (12 faces) on 16 vCPUs (AMD EPYC), summing to 5.0 min.", "Our DFT code, r²SCAN relaxation in a fixed cell, 5 runs (cell with vacuum): from 33 s (20 atoms, 45 k-points, 5 steps) to 54 s (30 atoms, 36 k-points, 5 steps) on 16 vCPUs, summing to 3.8 min.", "Our DFT code, r²SCAN single point, 9 runs: from 10 s (10 atoms, 1,024 k-points) to 63 s (30 atoms, 78 k-points, cell with vacuum) on 16 vCPUs, summing to 5.9 min.", "Together these used 3.9 vCPU-hours.", "These runs were for 5 cuts of its faces together."]}}